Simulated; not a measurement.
{"formula": "HfMnFe4", "space_group": "F-43m", "property": "magnetic moments under pressure", "method": {"name": "r²SCAN, from cells of slightly less and more volume with the shape and atoms relaxed, at 0 K", "program": "dft", "known_error": "In our tests of r²SCAN on three strongly magnetic metals, the net moment's fall with pressure was within 12% of the measured one in two of them, but three times too small in YFe₂, and in 29 crystals whose d ln m/d ln V was 1 or more, another meta-GGA found no magnetic order in half, and typically differed by a factor of two in the rest."}, "notes": ["The values leave out spin–orbit coupling.", "The remaining notes are on the crystal's structure and ground state.", "r²SCAN puts the magnetic metals Cr, Fe and Co too low in energy beside many of their compounds, so one that has been made can seem unstable, most of all where that element is among its competing phases.", "r²SCAN can give a metal moments that are too large, or that the real one lacks, and can choose the wrong order."], "structure": {"cell": {"a": 6.848}, "sites": [["Hf", "4a", 0, 0, 0], ["Mn", "4c", 0.25, 0.25, 0.25], ["Fe", "16e", 0.6243, 0.6243, 0.6243]], "relaxed_in": "r²SCAN", "starting_structure": "a calculated one from the Alexandria database"}, "values": {"log_moment_slope_with_log_volume": 1.3, "hydrostatic_bulk_modulus_GPa": 132}, "ground_state": {"method": "r²SCAN", "program": "dft", "energy_above_hull_meV_per_atom": 9, "magnetic_order": "ferrimagnetic"}, "notes_on_the_results": {"notes": ["With 2% less and more volume (steps of 0.02 in ln V), and the shape and atoms relaxed, in the same magnetic order, the pressure changes by +3.21 and −2.06 GPa, which is a bulk modulus of 132 GPa.", "The integral of the spin density's size, which is 2.46 μB per atom, changes by −1.98% when squeezed and by +3.23% when stretched, so d ln m/d ln V is 1.30. The net moment changes by −0.139 and +0.331 μB per formula unit."]}, "run_times": {"this_property": ["r²SCAN relaxation in a fixed cell, 3 runs (6 atoms, 10×10×10 k-mesh, spin-polarised, 3 steps): 11 to 15 s each on 16 vCPUs (AMD EPYC), summing to 39 s."]}}